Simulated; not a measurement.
{"formula": "La2S3", "space_group": "Pnma", "property": "Seebeck coefficient against doping and temperature", "of": {"carriers": "holes"}, "method": {"name": "Boltzmann equation at a constant relaxation time, on HSE06's bands with spin–orbit coupling, as our own script fitted them to its levels and r²SCAN's", "program": "The DFT code and BoltzTraP2 26.3.1", "known_error": "In our only tests with gaps over 1 eV in r²SCAN, on three oxides and TiCoSb, whose gaps reach 2.2 eV, it fell short of all 14 measured coefficients, typically by a third. Our checks add no k-points between the lines that a note describes, so a value can occasionally be off by several times what they show, above all where many bands cross near an edge, as in a supercell."}, "notes": ["Each mass is that of one parabolic band with as many holes and the same conductivity or Seebeck coefficient.", "The values without an axis are for grains of all orientations side by side.", "While one sign of carrier conducts, the coefficient depends on how the relaxation time changes with energy, and not on its length. The second set of values has scattering in proportion to the density of states, which in doped crystals missed measurements by more, nearly always falling short, and sometimes had the wrong sign.", "The highest power factor is sought among the dopings of 10¹⁷ to 10²¹ per cm³ that give the coefficient the carriers' own sign, and leave the Fermi level within 0.5 eV of the gap.", "Doping only moves the Fermi level in the static crystal's bands, which is crude at 10²¹ per cm³. Phonon drag and polarons are left out, and whether the crystal can be so doped or so heated isn't calculated.", "The remaining notes are on the crystal's structure and ground state.", "The gap in r²SCAN+rVV10 is typically 20 to 30% too narrow, by our tests."], "caution": "The crystal's structure or ground state is in some doubt; see the notes after the results.", "values": {"net_doping_per_cm3": [1e+18, 1e+19, 1e+20, 1e+21], "seebeck_coefficient_microvolt_per_K": {"300 K": [533, 343, 193, 75], "600 K": [680, 483, 292, 122], "900 K": [736, 538, 342, 155]}, "seebeck_coefficient_with_scattering_by_density_of_states_microvolt_per_K": {"300 K": [408, 216, 64, 22], "600 K": [554, 357, 174, 64], "900 K": [639, 442, 250, 100]}, "seebeck_coefficient_by_axis_microvolt_per_K": {"a": {"300 K": [524, 334, 185, 76], "600 K": [679, 482, 292, 131], "900 K": [742, 544, 348, 165]}, "b": {"300 K": [559, 368, 210, 83], "600 K": [701, 503, 311, 138], "900 K": [755, 557, 360, 172]}, "c": {"300 K": [528, 337, 189, 69], "600 K": [669, 471, 280, 102], "900 K": [717, 519, 322, 130]}}, "conductivity_over_relaxation_time_1e18_per_ohm_m_s": {"300 K": [0.03, 0.3, 2.6, 18], "600 K": [0.02, 0.2, 1.9, 15], "900 K": [0.016, 0.16, 1.5, 13]}, "conductivity_over_relaxation_time_by_axis_1e18_per_ohm_m_s": {"a": {"300 K": [0.033, 0.32, 2.8, 18], "600 K": [0.021, 0.21, 2.0, 16], "900 K": [0.017, 0.17, 1.6, 14]}, "b": {"300 K": [0.019, 0.19, 1.9, 15], "600 K": [0.016, 0.16, 1.5, 13], "900 K": [0.013, 0.13, 1.3, 12]}, "c": {"300 K": [0.038, 0.38, 3.3, 22], "600 K": [0.024, 0.24, 2.3, 17], "900 K": [0.017, 0.17, 1.7, 13]}}, "undoped_seebeck_coefficient_microvolt_per_K": {"900 K": -556}, "undoped_seebeck_coefficient_with_scattering_by_density_of_states_microvolt_per_K": {"900 K": -934}, "undoped_seebeck_coefficient_by_axis_microvolt_per_K": {"a": {"900 K": -540}, "b": {"900 K": -617}, "c": {"900 K": -516}}, "undoped_conductivity_over_relaxation_time_1e18_per_ohm_m_s": {"900 K": 0.00019}, "undoped_conductivity_over_relaxation_time_by_axis_1e18_per_ohm_m_s": {"a": {"900 K": 0.00019}, "b": {"900 K": 0.00018}, "c": {"900 K": 0.00019}}, "undoped_carriers_of_each_sign_per_cm3": {"900 K": 2500000000000000.0}, "fermi_level_below_the_valence_band_top_eV": {"300 K": [-0.08, -0.02, 0.05, 0.16], "600 K": [-0.26, -0.14, -0.01, 0.14], "900 K": [-0.46, -0.28, -0.1, 0.11]}, "conductivity_mass_in_electron_masses": {"300 K": [0.93, 0.95, 1.1, 1.6], "600 K": [1.4, 1.4, 1.4, 1.9], "900 K": [1.8, 1.8, 1.8, 2.2]}, "seebeck_mass_in_electron_masses": {"300 K": [1.4, 1.4, 1.9, 2.6], "600 K": [2.1, 2.1, 2.2, 2.3], "900 K": [2.2, 2.2, 2.2, 2.1]}, "highest_power_factor_over_relaxation_time_1e10_W_per_m_K2_s": {"300 K": 13, "600 K": 25, "900 K": 32}, "doping_at_that_power_factor_per_cm3": {"300 K": 4e+20, "600 K": 5e+20, "900 K": 7e+20}, "seebeck_coefficient_at_that_power_factor_microvolt_per_K": {"300 K": 125, "600 K": 168, "900 K": 179}, "gap_of_these_bands_eV": 1.68}, "structure": {"cell": {"a": 7.587, "b": 4.15, "c": 15.844}, "sites": [["La", "4c", 0.145, 0.25, 0.2045], ["La", "4c", 0.2645, 0.25, 0.9558], ["S", "4c", 0.0103, 0.25, 0.3903], ["S", "4c", 0.1462, 0.25, 0.7802], ["S", "4c", 0.3714, 0.25, 0.567]], "relaxed_in": "r²SCAN+rVV10", "starting_structure": "a measured one from the Crystallography Open Database"}, "ground_state": {"method": "r²SCAN+rVV10", "program": "dft", "energy_above_hull_meV_per_atom": 0, "magnetic_order": "none"}, "notes_on_the_results": {"notes": ["The bands are r²SCAN's, corrected by a fit to HSE06's own levels at 35 k-points. Near the edges the fit misses a point that is left out of it by about 4 meV, on average.", "The bands have a gap of 1.68 eV, against a gap of 1.28 eV in r²SCAN with spin–orbit coupling. HSE06 places f bands only roughly, so these results would be unreliable if the narrow f bands of La lay near a band edge, which this calculation doesn't tell.", "The sums count the calculated bands' states within 1.2 eV of the band edges, with BoltzTraP2's limit on the Fermi function's argument (fd._FD_XMAX) set to 60. For the second set, our script finds the mean squared velocity at each energy in bins of 0.005 meV, on up to eight randomly shifted k-meshes.", "BoltzTraP2 interpolated the bands from 486 k-points that symmetry leaves distinct, and misses further points near the edges by about 4 meV. The crystal's lattice planes lie up to 15.8 Å apart, so each k-point near a band edge was put on a line of 16 across the zone, at right angles to those planes. As a check, the sums were repeated with lines of half as many, and with a Fourier series that is smoother from one line to the next, each time with other random shifts. That changes the given tables of Seebeck coefficients and conductivities by 5% or less, with a coefficient's size taken as at least 86 μV/K and at most 500.", "The undoped values hang on the gap, and the coefficient above all on the assumption that electrons and holes have the same relaxation time. At 900 K they hold only for a perfect crystal, since a real one's defects can outnumber so few carriers. At 300 and 600 K so few carriers cross the gap that they aren't given.", "The remaining notes are on the crystal's structure and ground state.", "Learned potentials relaxed some other structures of this formula and put them higher, and DFT didn't calculate them, so one may still be lower."]}, "run_times": {"this_property": ["r²SCAN single point, 2 runs (20 atoms): 29 s (24 k-points) and 52 s (80 k-points) on 4 vCPUs (AMD EPYC).", "r²SCAN single point with band energies (20 atoms, 24 k-points, bands at 44 k-points): 15 s on 16 vCPUs (AMD EPYC).", "r²SCAN single point with band energies (20 atoms, 24 k-points, bands at 4 k-points): 21 s on 4 vCPUs (AMD EPYC).", "r²SCAN+SOC single point with band energies, 10 runs (20 atoms, 24 k-points): from 25 s (bands at 5 k-points) to 5.9 min (bands at 85 k-points) on 16 vCPUs, summing to 20 min.", "Gaussian-process model of a hybrid's correction to the bands, 3 runs: 2 to 4 s each on 4 vCPUs (AMD EPYC), summing to 9 s.", "HSE06+SOC single point with band energies, 2 runs (20 atoms, 8 k-points, light settings): 3.0 min (bands at 12 k-points) and 5.0 min (bands at 18 k-points) on 32 vCPUs (AMD EPYC).", "BoltzTraP2, band interpolation and Boltzmann transport, 3 runs (20 atoms, 15 bands): from 9 s (259 irreducible k-points) to 18 s (486 irreducible k-points) on 4 vCPUs (Intel Xeon), summing to 41 s.", "Together these used 9.8 vCPU-hours."]}}